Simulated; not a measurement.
{"formula": "PuBrCl3", "space_group": "Cmcm", "property": "orbital make-up of the electronic states", "method": {"name": "r²SCAN+rVV10, with Löwdin's projections of the states", "program": "our DFT code", "known_error": "In our tests on 61 crystals, our DFT code and VASP agreed within 0.05 eV on a centre and 1 point on a share nine times in ten, but another choice of orbitals often changes a share by 10 to 60% of itself, and typically moves a centre by 0.1 eV, or by 0.3 for an early metal's d and 0.7 for a metal's p."}, "notes": ["Our DFT code projects the states on free atoms' orbitals, made orthogonal by Löwdin's method, and our own script averages over energy, so counts and shares are approximate.", "A shell's centre is the mean energy of the middle 80% of its filled states, over all its element's atoms, and its marks are the means around their 10% and 90% points. Its count includes its share of the bonds, so a formally empty shell has one too.", "Energies are from the valence-band top, and states are counted down to −12 eV, or −17 for Pu 6d, Br 4p and Cl 3p. A shell may have gaps between its marks, so its centre is a mean and needn't be a level. Weight in a distant band can pull a mark far out, and the centre too.", "In reality the 5f states of Pu are much changed by spin–orbit coupling and by correlation, which are left out, so their figures are only a rough guide.", "The shares of the highest filled and the lowest empty state are means over any states that are degenerate with them. Those within 0.3 eV can differ, since a flatter band nearby can outweigh that state.", "The rest of the states lies in shells that aren't named, such as most elements' outer s, or in no orbital, as between the atoms. Most metals' empty p shells aren't projected on, so their neighbours' counts and shares take in part of that weight.", "The d shell of Pu is wide enough to take in part of the neighbours' states, so its weight in the filled states can be too high.", "These states are calculated without spin–orbit coupling, which would split Br 4p.", "The remaining notes are on the crystal's structure and ground state.", "A partly filled 5f shell has several states in r²SCAN, and a calculation can end in one that is up to 0.1 eV per atom above the lowest, with another gap and another ranking of the magnetic orders.", "r²SCAN puts the filled 5f levels of plutonium too high and the empty ones too low, so the real gap may be much wider than r²SCAN's, as it was by 1.5 to 2 eV in our tests of three dioxides.", "r²SCAN+rVV10 can choose the wrong magnetic order, or give one to a crystal that really has none."], "caution": "The crystal's structure or ground state is in some doubt; see the notes after the results.", "structure": {"cell": {"a": 8.157, "b": 8.854, "c": 8.325}, "sites": [["Pu", "4c", 0, 0.0051, 0.25], ["Br", "4c", 0, 0.7047, 0.25], ["Cl", "4c", 0, 0.2867, 0.25], ["Cl", "8e", 0.2076, 0, 0]], "relaxed_in": "r²SCAN+rVV10", "starting_structure": "a calculated one from the Alexandria database"}, "values": {"filled_shells": {"Pu 6d": {"electrons_per_atom": 2.1, "centre_eV": null, "lower_mark_eV": null, "upper_mark_eV": -1.4}, "Pu 5f": {"electrons_per_atom": 5.0, "centre_eV": -1.13, "lower_mark_eV": -2.3, "upper_mark_eV": -0.2}, "Br 4p": {"electrons_per_atom": 5.2, "centre_eV": -1.05, "lower_mark_eV": -2.7, "upper_mark_eV": -0.4}, "Cl 3p": {"electrons_per_atom": 5.2, "centre_eV": -2.3, "lower_mark_eV": -3.5, "upper_mark_eV": -0.9}}, "shares_within_0.3_eV_of_the_valence_band_top_percent": {"Pu 5f": 50, "Br 4p": 30, "Cl 3p": 18, "the rest": 1}, "shares_within_0.3_eV_of_the_conduction_band_bottom_percent": {"Pu 5f": 80, "Cl 3p": 10, "Br 4p": 8, "Pu 6d": 1, "the rest": 2}, "shares_of_the_highest_filled_state_percent": {"Pu 5f": 67, "Cl 3p": 17, "Br 4p": 14, "the rest": 2}, "shares_of_the_lowest_empty_state_percent": {"Pu 5f": 90, "Cl 3p": 5, "Br 4p": 4, "the rest": 1}, "other_spins_edge_below_the_valence_band_top_eV": 0.37, "other_spins_edge_above_the_conduction_band_bottom_eV": 1.31, "top_and_bottom_have_opposite_spins": false}, "ground_state": {"method": "r²SCAN+rVV10", "program": "our DFT code", "energy_above_hull_meV_per_atom": 59, "magnetic_order": "ferromagnetic", "kind_of_order_is_decided_in_this_method": false}, "notes_on_the_results": {"notes": ["Part of Pu 6d lies far down, among the s bands, which pull its lower mark down to −14.4 eV, and can pull its centre too, which comes out at −5.17 eV, so neither is given as a value.", "The remaining notes are on the crystal's structure and ground state.", "The crystal's relaxation began in space group P2_1/m with 10 atoms in the primitive cell, and ended within 0.03 Å of the higher symmetry of space group Cmcm.", "The ground state's moments on plutonium are the spins alone, without the orbital moments that spin–orbit coupling brings. The real moments on plutonium, and their order, may be quite different, or they may vanish.", "The magnetic order is undecided, since the lowest states are too close to rank with confidence.", "The gap depends on the order: in r²SCAN+rVV10 and on the same k-points, another state, with opposed spins and no net moment, has a gap that is 0.14 eV wider."]}, "run_times": {"this_property": ["Our DFT code, r²SCAN+rVV10 single point with density of states (10 atoms, 100 k-points, 700-point k-mesh for the density of states, spin-polarised): 83 s on 16 vCPUs (Intel Xeon)."]}}